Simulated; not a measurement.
{"formula": "Rb2Y2HfSe6", "space_group": "C2/m", "property": "Bader charges", "method": {"name": "r²SCAN+rVV10, with Bader's analysis of the density", "program": "our DFT code", "known_error": "In our tests on over 100 crystals, our DFT code's and VASP's mean charges of an element differed by 0.01 e in the median, and by about 0.3 e at most, in perchlorates, where our DFT code's match a calculation with all the electrons."}, "notes": ["A Bader charge is not an oxidation state: in a salt it's usually smaller, and in an alloy it also counts how the atoms share the space.", "Our own script averages the atoms' charges, and gives any maximum of the density on a bond between two like atoms of a non-metal or metalloid to those atoms.", "The values leave out spin–orbit coupling.", "The remaining notes are on the crystal's structure and ground state.", "The gap in r²SCAN+rVV10 is typically 20 to 30% too narrow, by our tests.", "With spin–orbit coupling a gap in r²SCAN+rVV10 is usually too narrow, so it needn't be nearer the real one than the gap without."], "structure": {"cell": {"a": 7.023, "b": 12.097, "c": 8.408, "beta": 106.8}, "sites": [["Rb", "4g", 0, 0.1716, 0], ["Y", "4h", 0, 0.3331, 0.5], ["Hf", "2c", 0, 0, 0.5], ["Se", "4i", 0.2492, 0, 0.3086], ["Se", "8j", 0.2256, 0.1571, 0.6928]], "relaxed_in": "r²SCAN+rVV10", "starting_structure": "a calculated one from the Alexandria database"}, "values": {"mean_charges_e": {"Rb": 0.81, "Y": 1.96, "Hf": 2.15, "Se": -1.28}, "mean_basin_volumes_Å3": {"Rb": 28.9, "Y": 15.1, "Hf": 13.4, "Se": 37.9}}, "ground_state": {"method": "r²SCAN+rVV10", "program": "our DFT code", "energy_above_hull_meV_per_atom": 3, "magnetic_order": "none"}, "notes_on_the_results": {"notes": ["The basins leave out 4% of the cell, where the density is under 0.001 electrons per bohr³."]}, "run_times": {"this_property": ["Our DFT code, r²SCAN+rVV10 single point with Bader charges (11 atoms, 108 k-points): 25 s on 16 vCPUs (Intel Xeon)."]}}